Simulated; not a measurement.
{"formula": "RuP2", "space_group": "Pnnm", "property": "self-trapping of a carrier as a small polaron", "of": {"carrier": "electron"}, "method": {"name": "r²SCAN supercell at one k-point, searched from several distortions in PBEsol, with the carrier's self-interaction avoided by taking its energy from an orbital of the distorted, neutral cell and its forces from a run with a twentieth of it, and corrected for the cell's size", "program": "VASP 6.6.1, with our DFT code for the permittivities, and pydefect 0.10.1 for the correction", "known_error": "In 34 cases in oxides and halides, of which only three were free holes, it agreed with measurement on whether a carrier traps itself."}, "caution": "Some of these results are doubtful; see the notes after them.", "values": {"trapping_energy_eV": null}, "structure": {"cell": {"a": 5.116, "b": 5.902, "c": 2.896}, "sites": [["Ru", "2a", 0, 0, 0], ["P", "4g", 0.1628, 0.3736, 0]], "relaxed_in": "r²SCAN", "starting_structure": "a measured one from the Crystallography Open Database"}, "ground_state": {"method": "r²SCAN", "program": "our DFT code", "energy_above_hull_meV_per_atom": 0, "magnetic_order": "none"}, "notes_on_the_results": {"notes": ["The supercell has 48 atoms, and its images lie 9.7 Å apart. In that cell, at one mean-value k-point, away from Γ, VASP relaxed three starting distortions with PBEsol. In r²SCAN, at that k-point, the undistorted cell's lowest empty orbital is 70% on Ru and 30% on P, counting only what lies within spheres about the atoms, which would miss much of it if it is s-like. The electron's level is the energy of the lowest empty orbital of the distorted, neutral cell.", "Self-trapping energy: not settled, since from one starting structure its level reached the other band edge, which a semilocal gap puts too near, and the method can't follow it there.", "No starting structure that finished left the electron localised.", "The remaining notes are on the crystal's structure and ground state.", "At its size, the gap in r²SCAN is typically 20 to 40% too narrow, by our tests, and can be under half the real one."]}, "run_times": {"this_property": ["Our DFT code, r²SCAN single point (6 atoms, 108 k-points): 4 s on 4 vCPUs (AMD EPYC).", "Our DFT code, r²SCAN DFPT Γ-point phonons, permittivity and Born charges with their ground state (6 atoms, 270 k-points, further k-points of its own for the field's response): 18 s on 16 vCPUs (AMD EPYC)."]}}